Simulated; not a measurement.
{"formula": "Hf", "space_group": "P6_3/mmc", "property": "dilute substitutional solute", "of": {"solute": "Ge"}, "method": {"name": "r²SCAN supercell, relaxed in a fixed cell and corrected for its strain", "program": "dft", "known_error": "In pure non-magnetic metals, plain r²SCAN missed 22 measured heats of solution by 0.13 eV on average and up to 0.5, 32 changes of volume by 0.6 Å³ and up to 3.8, with transition metals' the worst, and 18 bindings with a vacancy by 0.07 eV and up to 0.2, and all three heats at saturation were 0.3 to 0.7 eV too high."}, "notes": ["One atom of Ge took the place of one of Hf in a supercell of 48 atoms that repeats every 10.1 Å, and the atoms were relaxed in the fixed cell.", "No site between the atoms was calculated. Each relaxation kept its starting symmetry, so a lower form with less would have been missed. Zero-point motion and the entropy of vibrations are left out.", "The values leave out spin–orbit coupling."], "caution": "The crystal's structure or ground state is in some doubt; see the notes after the results.", "structure": {"cell": {"a": 3.198, "c": 5.047}, "sites": [["Hf", "2c", "1/3", "2/3", 0.25]], "relaxed_in": "r²SCAN", "starting_structure": "a measured one from the Crystallography Open Database"}, "values": {"replaces": "Hf", "heat_of_solution_from_its_element_eV": -0.64, "heat_of_solution_at_saturation_eV": 1.51, "change_of_volume_Å3_per_solute_atom": -9.7}, "ground_state": {"method": "r²SCAN", "program": "dft", "energy_above_hull_meV_per_atom": 0, "magnetic_order": "none"}, "notes_on_the_results": {"notes": ["Its heat of solution is −0.64 eV, counted from Ge (space group Fd-3m), so dissolving it gives off heat. At saturation the heat is 1.51 eV, with a chemical potential, counted from the element at 0 K, of −2.15 eV for Ge, in equilibrium with solid Hf₂Ge from the Materials Project. The higher that is, the less dissolves.", "Relaxing moves the nearest atoms: 12 Hf by 0.06 Å inwards on average. By the cell's stress and the host's bulk modulus, each atom of Ge would shrink the crystal by 9.7 Å³, or 44% of a mean atom's volume. For the fixed cell's strain, 0.02 eV has been taken off its energy there. No moment was put on the solute.", "The remaining notes are on the crystal's structure and ground state.", "Learned potentials relaxed some other structures of this formula and put them higher, and DFT didn't calculate them, so one may still be lower."]}, "run_times": {"this_property": ["Choice of a supercell: 3 s on 16 vCPUs (Intel Xeon).", "r²SCAN single point, 3 runs (2 atoms, 3,888 k-points): 6 to 7 s each on 4 vCPUs (AMD EPYC), summing to 20 s.", "r²SCAN single point (48 atoms, 162 k-points): 3.0 min on 16 vCPUs (AMD EPYC).", "r²SCAN relaxation in a fixed cell, 2 runs (48 atoms, 3×3×3 k-mesh): 82 s (5 steps) and 89 s (4 steps) on 16 vCPUs (AMD EPYC).", "Together these used 95 vCPU-minutes.", "Its runs, timed or not, include those on the perfect crystal, but not any shared ones behind its elements' energies and its competing phases."]}}